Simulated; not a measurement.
{"formula": "GaAlS3", "space_group": "Cmc2_1", "property": "band gap under pressure", "method": {"name": "r²SCAN+rVV10, from cells of slightly less and more volume with the shape and atoms relaxed, at 0 K", "program": "dft", "known_error": "In our tests of r²SCAN on nine mostly stiff crystals without moments, the gap's dE/d ln V was on average 1.0 eV from the measured one and its dE/dP 7 meV per GPa, though a soft crystal's error per GPa can be many times that."}, "notes": ["Its molecules, chains or layers are only weakly bound to one another, so the modulus, and any slope per GPa, is rough.", "The remaining notes are on the crystal's structure and ground state.", "The gap in r²SCAN+rVV10 is typically 20 to 30% too narrow, by our tests."], "caution": "The crystal's structure or ground state is in some doubt; see the notes after the results.", "values": {"gap_slope_with_pressure_meV_per_GPa": null, "gap_slope_with_log_volume_eV": null, "least_direct_gap_slope_with_log_volume_eV": 3.23, "hydrostatic_bulk_modulus_GPa": 36.4}, "structure": {"cell": {"a": 3.599, "b": 18.502, "c": 5.874}, "sites": [["Ga", "4a", 0, 0.1181, 0], ["Al", "4a", 0, 0.3294, 0.0599], ["S", "4a", 0, 0.1112, 0.3766], ["S", "4a", 0, 0.2263, 0.7971], ["S", "4a", 0, 0.4322, 0.3275]], "relaxed_in": "r²SCAN+rVV10", "starting_structure": "a calculated one from the Alexandria database"}, "ground_state": {"method": "r²SCAN+rVV10", "program": "dft", "energy_above_hull_meV_per_atom": 5, "band_gap_eV": 2.9, "magnetic_order": "none"}, "notes_on_the_results": {"notes": ["With 2% less and more volume (steps of 0.02 in ln V), and the shape and atoms relaxed, the pressure changes by +0.83 and −0.63 GPa, which is a bulk modulus of 36.4 GPa. Each 1% of volume changes a by 0.11%, b by 0.76% and c by 0.13%.", "The r²SCAN+rVV10 gap changes by −81 meV when squeezed and by +70 meV when stretched. Those make no single slope, as the top of the valence bands moves to another k-point when squeezed. The squeezed side alone gives a dE/d ln V of 4.05 eV and the stretched side 3.51, and neither counts as a result.", "The least direct gap changes by −67 meV when squeezed and by +62 meV when stretched, so its dE/d ln V is 3.23 eV and its dE/dP is −88.8 meV per GPa.", "The remaining notes are on the crystal's structure and ground state.", "The crystal lies 5 meV per atom above another structure of this formula, one built by analogy with a form of GaCrSe₃, in space group Pnma."]}, "run_times": {"this_property": ["r²SCAN+rVV10 relaxation in a fixed cell, 6 runs (10 atoms, 240 k-points): from 10 s (1 step) to 21 s (6 steps) on 16 vCPUs (AMD EPYC), summing to 94 s.", "r²SCAN+rVV10 single point with band energies, 2 runs (10 atoms, 60 k-points, bands at 67 k-points): 19 to 20 s each on 4 vCPUs (AMD EPYC).", "r²SCAN+rVV10 single point with band energies (10 atoms, 60 k-points, bands at 67 k-points): 8 s on 16 vCPUs (AMD EPYC).", "Together these used 30 vCPU-minutes."]}}